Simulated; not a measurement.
{"formula": "NaAlH4", "space_group": "I4_1/a", "property": "Seebeck coefficient against doping and temperature", "of": {"carriers": "holes"}, "method": {"name": "Boltzmann equation at a constant relaxation time, on HSE06's bands with spin–orbit coupling, as our own script fitted them to its levels and r²SCAN's", "program": "The DFT code and BoltzTraP2 26.3.1", "known_error": "In our only tests with gaps over 1 eV in r²SCAN, on three oxides and TiCoSb, whose gaps reach 2.2 eV, it fell short of all 14 measured coefficients, typically by a third."}, "notes": ["BoltzTraP2 interpolated the bands from 442 k-points that symmetry leaves distinct, and misses further points near the edges by about 1 meV.", "Each mass is that of one parabolic band with as many holes and the same conductivity or Seebeck coefficient.", "The values without an axis are for grains of all orientations side by side.", "While one sign of carrier conducts, the coefficient depends on how the relaxation time changes with energy, and not on its length. The second set of values has scattering in proportion to the density of states, which in doped crystals missed measurements by more, nearly always falling short, and sometimes had the wrong sign.", "Doping only moves the Fermi level in the static crystal's bands, which is crude at 10²¹ per cm³. Phonon drag and polarons are left out, and whether the crystal can be so doped or so heated isn't calculated.", "The remaining notes are on the crystal's structure and ground state.", "The gap in r²SCAN is typically 20 to 30% too narrow, by our tests."], "caution": "Some of these results are doubtful; see the notes after them.", "structure": {"origin_choice": 2, "cell": {"a": 4.957, "c": 11.052}, "sites": [["Na", "4a", 0, 0.25, 0.125], ["Al", "4b", 0, 0.25, 0.625], ["H", "16f", 0.1403, 0.013, 0.7055]], "relaxed_in": "r²SCAN", "starting_structure": "a measured one from the Crystallography Open Database"}, "values": {"net_doping_per_cm3": [1e+18, 1e+19, 1e+20, 1e+21], "seebeck_coefficient_microvolt_per_K": {"300 K": [755, 557, 359, 168], "600 K": [818, 620, 422, 224], "900 K": [851, 653, 454, 256]}, "seebeck_coefficient_with_scattering_by_density_of_states_microvolt_per_K": {"300 K": [728, 529, 333, 152], "600 K": [805, 607, 409, 214], "900 K": [844, 646, 448, 251]}, "seebeck_coefficient_by_axis_microvolt_per_K": {"a": {"300 K": [745, 546, 349, 157], "600 K": [808, 610, 412, 215], "900 K": [841, 643, 444, 246]}, "c": {"300 K": [794, 596, 398, 201], "600 K": [845, 647, 448, 247], "900 K": [874, 675, 477, 277]}}, "conductivity_over_relaxation_time_1e18_per_ohm_m_s": {"300 K": [0.01, 0.1, 1.0, 9.8], "600 K": [0.0096, 0.096, 0.96, 9.5], "900 K": [0.0091, 0.091, 0.91, 9.0]}, "conductivity_over_relaxation_time_by_axis_1e18_per_ohm_m_s": {"a": {"300 K": [0.012, 0.12, 1.2, 11], "600 K": [0.011, 0.11, 1.0, 10], "900 K": [0.0095, 0.095, 0.95, 9.2]}, "c": {"300 K": [0.0061, 0.062, 0.62, 7.0], "600 K": [0.0078, 0.078, 0.78, 8.2], "900 K": [0.0082, 0.082, 0.83, 8.4]}}, "fermi_level_below_the_valence_band_top_eV": {"300 K": [-0.17, -0.11, -0.05, 0.03], "600 K": [-0.38, -0.26, -0.14, -0.01], "900 K": [-0.61, -0.43, -0.25, -0.06]}, "conductivity_mass_in_electron_masses": {"300 K": [2.8, 2.8, 2.8, 2.9], "600 K": [2.9, 2.9, 2.9, 3.0], "900 K": [3.1, 3.1, 3.1, 3.1]}, "seebeck_mass_in_electron_masses": {"300 K": [7.6, 7.6, 7.5, 7.2], "600 K": [6.2, 6.2, 6.2, 5.9], "900 K": [5.3, 5.3, 5.3, 5.1]}, "highest_power_factor_over_relaxation_time_1e10_W_per_m_K2_s": {"300 K": 28, "600 K": 48, "900 K": 59}, "doping_at_that_power_factor_per_cm3": {"300 K": 1e+21, "600 K": 1e+21, "900 K": 1e+21}, "seebeck_coefficient_at_that_power_factor_microvolt_per_K": {"300 K": 168, "600 K": 224, "900 K": 256}, "gap_of_these_bands_eV": 5.8}, "ground_state": {"method": "r²SCAN", "program": "dft", "energy_above_hull_meV_per_atom": 0, "magnetic_order": "none"}, "notes_on_the_results": {"notes": ["The bands are r²SCAN's, corrected by a fit to HSE06's own levels at 62 k-points. Near the edges the fit misses a point that is left out of it by about 1 meV, on average.", "The bands have a gap of 5.80 eV, against a gap of 5.21 eV in r²SCAN with spin–orbit coupling.", "Within 0.3 eV of their top, the valence bands have maxima at a point near k = (0.24, 0.07, 0) (4 valleys) and at the zone-boundary point k = (0, 0, 1) (one valley, shared by 2 bands, 0.06 eV lower). Here k is in the reciprocal axes of the conventional cell. Valleys with a barrier of under 15 meV between them count as one.", "The highest power factor is sought among the dopings of 10¹⁷ to 10²¹ per cm³ that give the coefficient the carriers' own sign, and leave the Fermi level within 0.5 eV of the gap. At 300, 600 and 900 K it is still rising at one of those limits.", "The remaining notes are on the crystal's structure and ground state.", "Its volume ends 5% smaller than in the measured structure from which it began, which is beyond the usual error.", "Only estimates put some other structures of this formula higher, so one may still be lower. They rest partly on a stored DFT result in the DFT code's r²SCAN, and partly on structures that a learned potential relaxed, and DFT didn't."]}, "run_times": {"this_property": ["r²SCAN+SOC single point with band energies, 5 runs (12 atoms, 75 k-points): from 4 s (bands at 14 k-points) to 14 s (bands at 125 k-points) on 16 vCPUs (AMD EPYC), summing to 46 s.", "Gaussian-process model of a hybrid's correction to the bands, 3 runs: 2 s each on 4 vCPUs (AMD EPYC), summing to 6 s.", "HSE06+SOC single point with band energies, 2 runs (12 atoms, 4×4×4 k-mesh, light settings): 30 s (bands at 28 k-points) and 42 s (bands at 20 k-points) on 16 vCPUs (AMD EPYC).", "BoltzTraP2, band interpolation and Boltzmann transport (12 atoms, 7 bands, 442 irreducible k-points): 6 s on 4 vCPUs (AMD EPYC).", "BoltzTraP2, band interpolation and search for valleys (12 atoms, 7 bands, 442 irreducible k-points): 3 s on 4 vCPUs (AMD EPYC).", "Together these used 32 vCPU-minutes."]}}